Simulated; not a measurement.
{"formula": "MnAu3", "space_group": "Pmmn", "property": "Bader charges", "method": {"name": "r²SCAN, with Bader's analysis of the density", "program": "our DFT code", "known_error": "In our tests on over 100 crystals, our DFT code's and VASP's mean charges of an element differed by 0.01 e in the median, and by about 0.3 e at most, in perchlorates, where our DFT code's match a calculation with all the electrons."}, "notes": ["A Bader charge is not an oxidation state: in a salt it's usually smaller, and in an alloy it also counts how the atoms share the space.", "Our own script averages the atoms' charges, and gives any maximum of the density on a bond between two like atoms of a non-metal or metalloid to those atoms.", "Electrons between the atoms, as in an electride, count as an atom's unless the density has a maximum there.", "The values leave out spin–orbit coupling.", "The remaining notes are on the crystal's structure and ground state.", "A non-collinear magnetic order, of which none was calculated, may be lower.", "r²SCAN can give a metal moments that are too large, or that the real one lacks, and can choose the wrong order."], "structure": {"origin_choice": 2, "cell": {"a": 4.763, "b": 5.701, "c": 4.997}, "sites": [["Mn", "2a", 0.25, 0.25, 0.1601], ["Au", "2b", 0.25, 0.75, 0.1544], ["Au", "4e", 0.25, 0.0001, 0.6643]], "relaxed_in": "r²SCAN", "starting_structure": "a calculated one from the Open Quantum Materials Database"}, "values": {"mean_charges_e": {"Mn": 1.09, "Au": -0.36}, "mean_basin_volumes_Å3": {"Mn": 11.1, "Au": 18.9}}, "ground_state": {"method": "r²SCAN", "program": "our DFT code", "energy_above_hull_meV_per_atom": 9, "magnetic_order": "ferromagnetic"}, "run_times": {"this_property": ["Our DFT code, r²SCAN single point with Bader charges (8 atoms, 720 k-points, spin-polarised): 52 s on 16 vCPUs (AMD EPYC)."]}}